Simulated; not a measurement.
{"formula": "YTaIr", "space_group": "Imma", "property": "Mössbauer parameters", "of": {"nucleus": "193Ir"}, "method": {"name": "r²SCAN", "program": "dft", "known_error": "These runs use's own PAW data, which differ from the ground state's."}, "notes": ["Spin–orbit coupling is left out, which can move the gradients at and beside Ta and Ir. In our tests it moved some heavy elements' by next to nothing, and Bi's in Bi₂Se₃ by over half."], "structure": {"cell": {"a": 5.552, "b": 5.775, "c": 7.389}, "sites": [["Y", "4e", 0, 0.25, 0.634], ["Ta", "4c", 0.25, 0.25, 0.25], ["Ir", "4a", 0, 0, 0]], "relaxed_in": "r²SCAN", "starting_structure": "a calculated one from the Open Quantum Materials Database"}, "values": {"sites": {"Ir": {"isomer_shift_mm_per_s": 1.46, "quadrupole_splitting_mm_per_s": -1.41, "Vzz_1e21_V_per_m2": -8.72, "asymmetry": 0.53, "Vzz_axis": "along b (towards a neighbouring Ir)"}}}, "ground_state": {"method": "r²SCAN", "program": "dft", "energy_above_hull_meV_per_atom": 95, "magnetic_order": "none"}, "notes_on_the_results": {"notes": ["The parameters are for atoms at rest. Velocities are for the γ ray of 73 keV. The splitting has the sign of eQVzz, for the ground level's tabulated quadrupole moment Q of +751 mb (Stone, IAEA, INDC(NDS)-0833, 2021).", "By Löwdin's projections in the DFT code, Ir's d orbitals hold 7.92 electrons, and dxy + dx²−y² − (dxz + dyz)/2 − dz² is +0.07, with z along the axis of Vzz. These counts move charge from anions to cations, so they compare only between sites with like neighbours, and to about 0.03 electron. A positive imbalance makes Vzz more positive, but uneven p orbitals, which aren't counted, often outweigh it.", "The isomer shift is against Ir metal, from the density at the nucleus by a straight line that is fitted to the measured shifts of 7 sites. So few sites make the known error itself unsure, and five of them are complex ions, which we calculated in salts of our own choice."]}, "run_times": {"this_property": ["r²SCAN single point with electric field gradients (6 atoms, 15×15×15 k-mesh): 4.8 min on 4 vCPUs (Intel Xeon).", "r²SCAN single point with electric field gradients on a coarser k-mesh as a check (6 atoms, 1,536 k-points): 88 s on 4 vCPUs (Intel Xeon).", "r²SCAN single point (6 atoms, 9×9×9 k-mesh): 20 s on 4 vCPUs (AMD EPYC).", "Together these used 26 vCPU-minutes."]}}